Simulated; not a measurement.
{"formula": "Tl2Cu2CrSe4", "space_group": "C2/m", "property": "plasma frequency and Fermi velocity", "method": {"name": "r²SCAN", "program": "The DFT code and BoltzTraP2 26.3.1", "known_error": "In our tests on 28 metals, its plasma frequencies missed the measured ones by 13% in the median and were mostly too high, most of all in the magnets Fe and FeSn, at 1.7 and 2.6 times the measured."}, "notes": ["BoltzTraP2 interpolated the bands from 770 irreducible k-points. The sums over the Fermi surface are at 300 K, without spin–orbit coupling. The plasma frequency is Drude's, unscreened. All electrons are taken to have one mean free path λ, which isn't calculated. Correlations that make electrons heavier are left out.", "These are the figures of the magnetic order that is given, and can change much with that order.", "The remaining notes are on the crystal's structure and ground state.", "r²SCAN can give a metal moments that are too large, or that the real one lacks, and can choose the wrong order."], "caution": "The crystal's structure or ground state is in some doubt; see the notes after the results.", "structure": {"cell": {"a": 14.482, "b": 3.82, "c": 7.709, "beta": 109.63}, "sites": [["Tl", "4i", 0.1312, 0, 0.559], ["Cu", "4i", 0.311, 0, 0.0129], ["Cr", "2a", 0, 0, 0], ["Se", "4i", 0.1894, 0, 0.1777], ["Se", "4i", 0.4816, 0, 0.2126]], "relaxed_in": "r²SCAN", "starting_structure": "a calculated one from the Alexandria database"}, "values": {"plasma_frequency_eV": 2.07, "rms_fermi_velocity_1e5_m_per_s": 3.18, "resistivity_times_mean_free_path_1e-16_ohm_m2": 38.7, "lowest_plasma_frequency_eV": 1.52, "highest_plasma_frequency_eV": 2.72, "resistivity_times_mean_free_path_along_best_axis_1e-16_ohm_m2": 22.9, "resistivity_times_mean_free_path_along_worst_axis_1e-16_ohm_m2": 75.1, "spin_polarisation_of_current_percent": 16}, "ground_state": {"method": "r²SCAN", "program": "dft", "energy_above_hull_meV_per_atom": 21, "magnetic_order": "ferromagnetic", "kind_of_order_is_decided_in_this_method": false}, "notes_on_the_results": {"notes": ["The plasma frequency is 2.72 eV along b, 1.78 at 3° from a and 1.52 at 3° from the normal to the ab plane, with a root mean square of 2.07.", "The resistivity times λ is 22.9 × 10⁻¹⁶ Ω m² along b, 48.7 at 2° from a and 75.1 at 2° from the normal to the ab plane, with a harmonic mean of 38.7.", "The mean plasma frequency is 1.58 eV for the majority spin and 1.34 eV for the minority spin, which add in squares. In these sums the two spins have 0.21 and 0.15 states per eV and atom, with root-mean-square velocities of 3.19 and 3.16 × 10⁵ m/s. With one relaxation time, the current's spin polarisation is 16%, in favour of the majority spin.", "The remaining notes are on the crystal's structure and ground state.", "The magnetic order is undecided, since the lowest states are too close to rank with confidence."]}, "run_times": {"this_property": ["r²SCAN single point with band energies, 5 runs (9 atoms, 600 k-points, spin-polarised): from 24 s (bands at 320 k-points) to 75 s (bands at 770 k-points) on 16 vCPUs, summing to 4.1 min.", "BoltzTraP2, band interpolation and Boltzmann transport, 3 runs (9 atoms, 9 bands): from 2 s (121 irreducible k-points) to 3 s (770 irreducible k-points) on 4 vCPUs (AMD EPYC), summing to 7 s.", "Together these used 67 vCPU-minutes."]}}